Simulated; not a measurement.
{"formula": "ScZr5Zn4", "space_group": "P4/mmm", "property": "Bader charges", "method": {"name": "r²SCAN, with Bader's analysis of the density", "program": "our DFT code", "known_error": "In our tests on over 100 crystals, our DFT code's and VASP's mean charges of an element differed by 0.01 e in the median, and by about 0.3 e at most, in perchlorates, where our DFT code's match a calculation with all the electrons."}, "notes": ["Sites are numbered by element in the order of the structure's list, and are given only where an element's atoms differ by 0.05 e or more.", "A Bader charge is not an oxidation state: in a salt it's usually smaller, and in an alloy it also counts how the atoms share the space.", "Our own script averages the atoms' charges, and gives any maximum of the density on a bond between two like atoms of a non-metal or metalloid to those atoms.", "Electrons between the atoms, as in an electride, count as an atom's unless the density has a maximum there."], "caution": "The crystal's structure or ground state is in some doubt; see the notes after the results.", "structure": {"cell": {"a": 3.305, "c": 17.874}, "sites": [["Sc", "1a", 0, 0, 0], ["Zr", "1d", 0.5, 0.5, 0.5], ["Zr", "2h", 0.5, 0.5, 0.1229], ["Zr", "2h", 0.5, 0.5, 0.3127], ["Zn", "2g", 0, 0, 0.2183], ["Zn", "2g", 0, 0, 0.4065]], "relaxed_in": "r²SCAN", "starting_structure": "a calculated one from the Alexandria database"}, "values": {"mean_charges_e": {"Sc": 1.07, "Zr": 0.68, "Zn": -1.11}, "charges_of_unlike_sites_e": {"Zr1": 1.1, "Zr2": 0.06, "Zr3": 1.08}, "mean_basin_volumes_Å3": {"Sc": 14.7, "Zr": 20.0, "Zn": 20.1}}, "ground_state": {"method": "r²SCAN", "program": "our DFT code", "energy_above_hull_meV_per_atom": 47, "magnetic_order": "ferromagnetic", "kind_of_order_is_decided_in_this_method": false}, "notes_on_the_results": {"notes": ["The remaining notes are on the crystal's structure and ground state.", "The magnetic order is undecided, since the lowest states are too close to rank with confidence. DFT often gives a metal weak moments that the real one lacks, so this one's may not be real."]}, "run_times": {"this_property": ["Our DFT code, r²SCAN single point with Bader charges (10 atoms, 484 k-points, spin-polarised): 33 s on 16 vCPUs (AMD EPYC)."]}}